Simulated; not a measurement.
{"formula": "BeSnP2", "space_group": "I-42d", "property": "point defect", "of": {"defect": "Sn vacancy"}, "method": {"name": "r²SCAN supercell at one k-point, searched from several starting structures in PBEsol, corrected for its size, and set against HSE06's band edges", "program": "VASP 6.6.1, with our DFT code for the band edges and the permittivity, and pydefect 0.10.1 for the correction", "known_error": "This sort of defect wasn't checked systematically, but donors' levels deeper than 0.1 eV were 0.4 eV from measured ones on average, and anion vacancies' 0.6 eV; formation energies were 0.5 eV off for Schottky and Frenkel pairs, nearly all in halides, and a like calculation of neutral oxygen vacancies was 0.8 eV off."}, "notes": ["Charges from +2 to −4 were calculated, in a supercell of 48 atoms whose images lie 10.1 Å apart. There, at one mean-value k-point, away from Γ, VASP relaxed 46 defect structures with PBEsol, and then, with r²SCAN, the best at each charge that the defect held. A relaxation stops, often at its first step in the second functional, once it is predicted to gain under 4 meV more in the first or 8 meV in the second, and that gain is counted. One that runs out of steps may have up to 50 meV left. The size correction (after Kumagai and Oba) uses a static permittivity of 11.7 to 11.8 by axis.", "The remaining notes are on the crystal's structure and ground state.", "The gap in r²SCAN is typically 20 to 30% too narrow, by our tests."], "caution": "Some of these results are doubtful; see the notes after them.", "structure": {"cell": {"a": 5.408, "c": 10.874}, "sites": [["Be", "4a", 0, 0, 0], ["Sn", "4b", 0, 0, 0.5], ["P", "8d", 0.1986, 0.25, 0.125]], "relaxed_in": "r²SCAN", "starting_structure": "a calculated one from the Materials Project"}, "values": {"host_band_gap_eV": 1.64, "stable_charges": [2, 1, 0], "further_charges_may_be_stable": true, "transition_levels": [{"charges": "+2/+1", "above_valence_band_eV": 0.02, "below_conduction_band_eV": 1.62}, {"charges": "+1/0", "above_valence_band_eV": 0.35, "below_conduction_band_eV": 1.29}], "formation_energy_with_fermi_level_at_valence_band_top_eV": {"+2": 1.81, "+1": 1.83, "0": 2.19, "-2": 6.2, "-3": 7.74}, "formation_energy_with_fermi_level_in_mid_gap_eV": 2.19, "growth_for_these_energies": {"favours_the_defect": "most", "chemical_potentials_from_elements_at_0_K_eV": {"Sn": 0.0}, "in_equilibrium_with": ["elemental Sn"]}, "unpaired_electrons": {"+2": 0, "+1": 1, "0": 0}, "capture_of_a_carrier": {"charge_before": 1, "captures": "electron", "zero_phonon_line_eV": 1.29, "relaxation_energy_eV": 0.33, "mean_phonon_energy_meV": 27, "huang_rhys_factor": 12.4, "classical_barrier_to_nonradiative_capture_eV": 0.68, "emission_peak_if_radiative_eV": 0.95, "emission_width_at_300_K_eV": 0.32}}, "ground_state": {"method": "r²SCAN", "program": "our DFT code", "energy_above_hull_meV_per_atom": 5, "magnetic_order": "none"}, "notes_on_the_results": {"notes": ["Aligned by the mean electrostatic potential, HSE06's valence-band top lies 0.28 eV below r²SCAN's, and its conduction-band bottom 0.14 eV above r²SCAN's, whose gap is 1.21 eV with the supercell's settings. These values leave out spin–orbit coupling, which narrows the ground state's gap by 0.03 eV. Unless it is said below, a deep level stays put while those edges move, so its depth changes by that edge's shift.", "No negative state was found to be stable in the gap (though the crossing (0/−3) lies only 0.21 eV inside the conduction band).", "At a charge of 0, one P atom nearby moves 2.6 Å, into the empty site, and then has 3 P at 2.27 Å. At a charge of +1, with one unpaired electron and 42% of the atoms' spin on one Sn, one P atom nearby moves 2.5 Å, into the empty site, and then has 3 P at 2.25 to 2.28 Å. At a charge of +2, one P atom nearby moves 2.5 Å, into the empty site, and then has 3 P at 2.25 to 2.28 Å.", "These energies put the crystal 5 meV per atom above its competing phases of other formulas, which is within the functional's error, so it is taken as level with them, which narrows the chemical potentials' range or fixes them.", "At a charge of +1 the defect can capture an electron from the conduction-band bottom, which frees 1.29 eV. The atoms then move, by 3.8 amu^½ Å in mass-weighted distance, and give 0.33 eV to phonons, so the emission peaks at 0.95 eV. Of that relaxation, 0.03 eV is the correction for the cell's size, mostly for the ions' polarisation beyond it. The motion and its forces are only those within the cell. By the forces that set off that motion, the phonons' mean energy is 27 meV, and so the Huang–Rhys factor is 12. That makes the band 0.22 eV wide at half its height in the cold, and 0.32 eV at 300 K. The two states' parabolas cross 0.68 eV up, which is the classical barrier to capture without light. Any error in HSE06's gap passes into these energies. Stiff modes rule the phonons' mean energy, so the Huang–Rhys factor is a lower bound. In our tests in GaN, this method's emission peaks were 0.15 to 0.9 eV too low.", "At a charge of −2 or above, the vacancy's holes can bond the anions around it in many ways. So further starting structures brought those anions together, or moved one towards the empty site. The most promising new structures, if any, were also relaxed in r²SCAN, and count where it finds them clearly lower. A still lower one isn't ruled out. That near the valence-band top, and at so high a charge, (+2/+1) may not lie in the gap at all, given the error of the correction for the cell's size.", "With the Fermi level at the conduction-band bottom, Be on Sn's site and a distant vacancy of Be together cost 1.4 eV less, so there this vacancy may turn into such a pair.", "With the Fermi level at the valence-band top, the formation energy is 5.21 eV at a charge of −1 and 9.94 eV at −4. By these runs those charges are never stable, and in a larger cell the defect may not keep them.", "The size correction reaches 2.7 eV, so the energy at a charge of −3 is less sure. The level (+2/+1) lies inside r²SCAN's own valence band, and would leave the gap if it moved with that edge to HSE06's. At a charge of 0, +1 and +2 it has in effect become P on Sn's site beside a vacancy of P. No barrier to that change was calculated, so a plain vacancy may persist, with other levels. Only the nearest neighbours are listed, so longer bonds may be left out."]}, "run_times": {"this_property": ["Our DFT code, r²SCAN single point (8 atoms, 75 k-points): 6 s on 4 vCPUs (Intel Xeon Platinum 8488C).", "Our DFT code, HSE06 single point with band energies (8 atoms, 5×5×5 k-mesh, bands at 3 k-points): 62 s on 16 vCPUs (AMD EPYC).", "Our DFT code, r²SCAN single point with band energies (8 atoms, 147 k-points, bands at 4 k-points): 7 s on 4 vCPUs (AMD EPYC).", "Our DFT code, r²SCAN DFPT Γ-point phonons, permittivity and Born charges with their ground state (8 atoms, 147 k-points, 8×8×8 k-mesh for the density and further k-points of its own for the field's response): 29 s on 16 vCPUs (AMD EPYC).", "pydefect, finite-size charge corrections, 42 runs: 2 to 3 s each on 4 vCPUs, summing to 94 s.", "Its runs, timed or not, include those on the perfect crystal, and any on an element, but not those behind its hull of competing phases."]}}